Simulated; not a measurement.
{"formula": "AgAu8Ge2", "space_group": "C2/m", "property": "plasma frequency and Fermi velocity", "method": {"name": "r²SCAN", "program": "The DFT code and BoltzTraP2 26.3.1", "known_error": "In our tests on 28 metals, its plasma frequencies missed the measured ones by 13% in the median and were mostly too high, most of all in the magnets Fe and FeSn, at 1.7 and 2.6 times the measured."}, "notes": ["BoltzTraP2 interpolated the bands from 6298 irreducible k-points. The sums over the Fermi surface are at 300 K, without spin–orbit coupling. The plasma frequency is Drude's, unscreened. All electrons are taken to have one mean free path λ, which isn't calculated. Correlations that make electrons heavier are left out."], "values": {"plasma_frequency_eV": 4.93, "rms_fermi_velocity_1e5_m_per_s": 7.37, "resistivity_times_mean_free_path_1e-16_ohm_m2": 15.9, "lowest_plasma_frequency_eV": 4.49, "highest_plasma_frequency_eV": 5.17, "resistivity_times_mean_free_path_along_best_axis_1e-16_ohm_m2": 14.9, "resistivity_times_mean_free_path_along_worst_axis_1e-16_ohm_m2": 18.3}, "structure": {"cell": {"a": 16.364, "b": 4.13, "c": 6.34, "beta": 110.31}, "sites": [["Ag", "2a", 0, 0, 0], ["Au", "4i", 0.0931, 0, 0.4815], ["Au", "4i", 0.1811, 0, 0.9722], ["Au", "4i", 0.3692, 0, 0.7886], ["Au", "4i", 0.4565, 0, 0.2602], ["Ge", "4i", 0.3044, 0, 0.3467]], "relaxed_in": "r²SCAN", "starting_structure": "a calculated one from the Alexandria database"}, "ground_state": {"method": "r²SCAN", "program": "dft", "energy_above_hull_meV_per_atom": 96, "magnetic_order": "none"}, "notes_on_the_results": {"notes": ["The plasma frequency is 5.17 eV along b, 5.10 at 9° from the normal to the ab plane and 4.49 at 9° from a, with a root mean square of 4.93. On their own k-mesh, these sums have 0.31 states per eV and atom at the Fermi level.", "The resistivity times λ is 18.3 × 10⁻¹⁶ Ω m² at 9° from a and 14.9 across that direction, with a harmonic mean of 15.9."]}, "run_times": {"this_property": ["r²SCAN single point with band energies, 17 runs (11 atoms, 240 k-points): from 15 s (bands at 314 k-points) to 49 s (bands at 793 k-points) on 16 vCPUs, summing to 8.2 min.", "BoltzTraP2, band interpolation and Boltzmann transport, 4 runs (11 atoms, 5 bands): from 6 s (112 irreducible k-points) to 33 s (2,378 irreducible k-points) on 4 vCPUs (AMD EPYC), summing to 54 s.", "BoltzTraP2, band interpolation and Boltzmann transport (11 atoms, 5 bands, 6,298 irreducible k-points): 92 s on 32 vCPUs (AMD EPYC).", "Together these used 3.1 vCPU-hours."]}}